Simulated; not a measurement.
{"formula": "SrZnTeO5", "space_group": "C2/c", "property": "large polarons", "method": {"name": "r²SCAN, by Fröhlich's model and Feynman's solution of it, from the band masses, the Born charges and the vibrations at Γ", "program": "dft", "known_error": "In our tests on six simple semiconductors and halides, the electrons' coupling lay within 20% of the value that follows from measurements in five (listed by Devreese, arXiv:cond-mat/0004497) and was half of it in CuCl (whose measured phonon we took from memory), and holes, edges of d or f bands and compounds of Pb, Bi or Po weren't tested."}, "notes": ["Spin–orbit coupling is left out. Where an edge is made of the levels of Te, other than s levels, it can change that carrier's mass severalfold, and the other values change with the mass.", "Masses are in electron masses, at the polar phonons' energy from each band edge, and α is the Fröhlich coupling. The model leaves out short-range forces, which can trap a carrier whatever its α.", "Here k is in the reciprocal vectors of the cell that is given.", "The remaining notes are on the crystal's structure and ground state.", "The gap of an oxide of Zn, Cd, In or tetravalent Sn in r²SCAN is often half the real one."], "values": {"electron_frohlich_coupling": 1.94, "electron_polaron_binding_meV": 105, "electron_polaron_mass_m_e": 0.53, "hole_frohlich_coupling": null, "hole_polaron_binding_meV": null, "hole_polaron_mass_m_e": null, "mean_longitudinal_polar_phonon_meV": 53}, "structure": {"cell": {"a": 6.773, "b": 9.397, "c": 7.418, "beta": 113.18}, "sites": [["Sr", "4e", 0, 0.334, 0.25], ["Zn", "4e", 0, 0.6911, 0.25], ["Te", "4a", 0, 0, 0], ["O", "4e", 0, 0.0655, 0.25], ["O", "8f", 0.094, 0.1902, 0.586], ["O", "8f", 0.206, 0.4464, 0.9222]], "relaxed_in": "r²SCAN", "starting_structure": "a calculated one from the Alexandria database"}, "ground_state": {"method": "r²SCAN", "program": "dft", "energy_above_hull_meV_per_atom": 5, "magnetic_order": "none"}, "notes_on_the_results": {"notes": ["ε∞ is 3.61 and ε₀ is 11.6, and 1/ε∞ − 1/ε₀, as a mean over directions, is 0.188. The longitudinal polar modes that screen most lie between 15 and 95 meV. One mean stands for them only roughly.", "Electrons, at Γ: the conductivity mass is 0.36, and α uses ⟨√m⟩² = 0.36. Summed over the polar modes, α is 1.94, and with a mean phonon of 53 meV the length √(ħ/2mω) is 14.1 Å. The polaron is bound by 105 meV, and its mass is 0.53.", "Holes, at Γ: the conductivity mass is 2.4, and α uses ⟨√m⟩² = 2.8. Summed over the polar modes, α is 5.48, and with a mean phonon of 52 meV the length √(ħ/2mω) is 5.1 Å. The polaron is bound by 308 meV, and its mass is 24. With the band's anisotropy, the coupling is taken to add to the polaron's mass as α = 6.54 would in a round band. By direction and band, the masses run from about 1.3 to 6.8 or more, so one mass stands for them only roughly. The polaron's mass is unsure, since at so strong a coupling it rises steeply with any error in α, and the carrier may trap itself. None of these numbers for the holes counts as a value, since in r²SCAN another valley at the zone-boundary point k = (0.5, 0.5, 0), or a flat stretch of the band, lies within 0.05 eV of their edge, and the model leaves that out."]}, "run_times": {"this_property": ["r²SCAN DFPT Γ-point phonons, permittivity and Born charges with their ground state (16 atoms, 84 k-points, further k-points of its own for the field's response): 74 s on 16 vCPUs (Intel Xeon).", "r²SCAN single point with band energies (16 atoms, 45 k-points, bands at 105 k-points): 36 s on 16 vCPUs (Intel Xeon).", "r²SCAN single point with band energies, 3 runs (16 atoms, 45 k-points): from 5 s (bands at 8 k-points) to 7 s (bands at 25 k-points) on 4 vCPUs (AMD EPYC), summing to 18 s.", "Together these used 31 vCPU-minutes."]}}